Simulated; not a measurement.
{"formula": "LiAg2PdBr6", "space_group": "P1", "property": "relaxed structure and formation energy", "method": {"name": "r²SCAN+rVV10", "program": "dft"}, "notes": ["A learned potential took the relaxation's first steps, and DFT finished it. No distortion of lower symmetry was looked for, except any that an order of spins or orbitals brings, so the crystal may be unstable against one.", "The hull is built from a list of measured and predicted phases of these elements, in the same method. Most of those were relaxed by a learned potential and then loosely by DFT, which in a few left the potential's cell as it was.", "In our tests the cohesive energies of 22 transition metals missed by 0.4 eV per atom on average, and a compound carries its elements' errors in proportion.", "A label such as Ag1 counts that element's sites, in the structure's order.", "The formation energy is relative to bcc Li, fcc Ag, fcc Pd (ferromagnetic in r²SCAN+rVV10, unlike the real metal; the moments lower that metal by about 10 meV per Pd atom) and solid Br₂.", "Our list of phases has no other structure of this formula, so none was compared.", "Its gap is called direct or indirect in the zone of the magnetic cell, which is twice as large as the crystal's primitive cell and folds its bands.", "Without a U, the gap in r²SCAN+rVV10 of a compound with moments on an open d shell can be several times too narrow.", "r²SCAN+rVV10 can choose the wrong magnetic order, or give one to a crystal that really has none."], "values": {"formation_energy_eV_per_atom": -0.614, "energy_above_hull_meV_per_atom": 52, "cohesive_energy_eV_per_atom": 2.74, "band_gap_eV": 0.42, "gap_is_direct": false, "least_direct_gap_eV": 0.5, "density_g_per_cm3": 5.2, "volume_Å3_per_atom": 25.83, "magnetic_order": "antiferromagnetic", "kind_of_order_is_decided_in_this_method": true, "net_moment_μB_per_formula_unit": 0.0, "dimensions_of_bonding": 3, "is_polar": true, "nearest_neighbours_Å": {"Li–Br": 2.47, "Pd–Br": 2.48, "Ag–Br": 2.6}, "neighbours": {"Li": "4 Br at 2.47 to 2.60 Å [LiBr₄, with angles of 96 to 122°]", "Ag1": "4 Br at 2.60 to 2.90 Å [AgBr₄, with angles of 90 to 122°]", "Ag2": "6 Br at 2.73 to 2.97 Å [AgBr₆ octahedron, angles 75 to 102°]", "Pd": "6 Br at 2.48 to 2.78 Å [PdBr₆ octahedron, uneven bonds, angles 87 to 96°]", "Br1 and Br5": "1 Li at 2.57 to 2.60 Å, 2 Ag at 2.65 to 2.90 Å and 1 Pd at 2.53 to 2.78 Å", "Br2": "1 Pd at 2.49 Å and 2 Ag at 2.60 and 2.97 Å", "Br3": "1 Pd at 2.48 Å and 2 Ag at 2.61 and 2.90 Å", "Br4 and Br6": "1 Pd at 2.50 to 2.71 Å, 1 Li at 2.47 to 2.50 Å and 1 Ag at 2.73 to 2.74 Å"}, "shortest_distances_of_other_pairs_Å": {"Li–Ag": 3.61}, "lowest_mixture_of_other_formulas": [{"formula": "Ag5Br6", "space_group": "C2/m", "share_of_atoms": 0.367, "formation_energy_eV_per_atom": -0.418, "structure_is_from": "Alexandria"}, {"formula": "Pd3Br8", "space_group": "P4_32_12", "share_of_atoms": 0.367, "formation_energy_eV_per_atom": -0.371, "structure_is_by_analogy": true}, {"formula": "LiBr", "space_group": "Fm-3m", "share_of_atoms": 0.2, "formation_energy_eV_per_atom": -1.736, "structure_is_from": "the Materials Project"}, {"formula": "AgBr", "space_group": "Fm-3m", "share_of_atoms": 0.067, "formation_energy_eV_per_atom": -0.436, "structure_is_from": "the Materials Project"}], "energy_above_that_mixture_meV_per_atom": 52}, "structure": {"cell": {"a": 6.587, "b": 6.846, "c": 6.961, "alpha": 62.75, "beta": 68.12, "gamma": 76.58}, "sites": [["Li", "1a", 0, 0, 0], ["Ag", "1a", 0.3959, 1.0015, 0.2448], ["Ag", "1a", 0.7116, 0.6709, 0.8035], ["Pd", "1a", 0.6803, 0.3382, 0.4609], ["Br", "1a", 0.422, 0.0248, 0.8456], ["Br", "1a", 0.4302, 0.6246, 0.5799], ["Br", "1a", 0.4462, 0.3728, 0.2372], ["Br", "1a", 0.9136, 0.3323, 0.6761], ["Br", "1a", 0.9217, 0.0211, 0.3804], ["Br", "1a", 0.945, 0.6238, 0.0755]], "relaxed_in": "r²SCAN+rVV10", "before_relaxation": {"source": "a calculated one from the Alexandria database", "space_group": "P1", "cell": {"a": 6.812, "b": 6.959, "c": 7.101, "alpha": 62.59, "beta": 67.69, "gamma": 76.73}, "sites": [["Li", "1a", 0, 0, 0], ["Ag", "1a", 0.3806, 0.9977, 0.2522], ["Ag", "1a", 0.7064, 0.667, 0.8107], ["Pd", "1a", 0.6832, 0.3346, 0.4633], ["Br", "1a", 0.4219, 0.0214, 0.8515], ["Br", "1a", 0.4407, 0.6227, 0.5765], ["Br", "1a", 0.4548, 0.3595, 0.246], ["Br", "1a", 0.9075, 0.3338, 0.6764], ["Br", "1a", 0.922, 0.0211, 0.3842], ["Br", "1a", 0.9396, 0.6233, 0.0743]]}}, "notes_on_the_results": {"notes": ["Through its 4 Br, Li shares an edge with 1 Ag, and corners with 4 Ag and 4 Pd. Through its 4 Br, Ag1 shares an edge with 1 Li, and corners with 4 Ag (Ag–Br–Ag 104 to 116°) and 4 Pd. Through its 6 Br, Ag2 shares edges with 3 Pd, and corners with 4 Li and 4 Ag (Ag–Br–Ag 104 to 116°). Through its 6 Br, Pd shares edges with 3 Ag, and corners with 4 Li and 4 Ag."], "on_the_method": {"known_error": "On compounds with a large volume per atom in our tests, it missed measured formation enthalpies by 0.06 eV per atom and volumes by 1.7% on average. Its competing phases and elements may have used any of our builds. Put on one zero, their energies agreed within 0.13 meV per atom in nine of ten, but about one magnetic run in fifty ended in another state."}}, "run_times": {"relaxation_and_ground_state": ["The learned potential PET-MAD, first guess at the structure, which DFT may not use (10 atoms): 17 s on 4 vCPUs (Intel Xeon).", "r²SCAN+rVV10 single point, 13 runs (spin-polarised): from 13 s (10 atoms, 4×4×4 k-mesh, light settings) to 53 s (10 atoms, 180 k-points) on 16 vCPUs (Intel Xeon), summing to 6.2 min.", "r²SCAN+rVV10 single point (10 atoms, 4×4×4 k-mesh, light settings): 23 s on 4 vCPUs (Intel Xeon).", "r²SCAN+rVV10 relaxation (10 atoms, 80 k-points, spin-polarised, 7 steps): 37 s on 16 vCPUs (Intel Xeon).", "r²SCAN+rVV10 single point with band energies, 3 runs (20 atoms, 90 k-points, spin-polarised): from 39 s (bands at 30 k-points) to 2.0 min (bands at 156 k-points) on 16 vCPUs (Intel Xeon), summing to 3.5 min.", "Together these used 2.8 vCPU-hours."]}}